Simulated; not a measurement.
{"formula": "RhIrGa2", "space_group": "P4/mmm", "property": "Bader charges", "method": {"name": "r²SCAN, with Bader's analysis of the density", "program": "our DFT code", "known_error": "In our tests on over 100 crystals, our DFT code's and VASP's mean charges of an element differed by 0.01 e in the median, and by about 0.3 e at most, in perchlorates, where our DFT code's match a calculation with all the electrons."}, "notes": ["A Bader charge is not an oxidation state: in a salt it's usually smaller, and in an alloy it also counts how the atoms share the space.", "Our own script averages the atoms' charges, and gives any maximum of the density on a bond between two like atoms of a non-metal or metalloid to those atoms.", "Electrons between the atoms, as in an electride, count as an atom's unless the density has a maximum there.", "The values leave out spin–orbit coupling."], "values": {"mean_charges_e": {"Rh": -0.64, "Ir": -0.91, "Ga": 0.77}, "mean_basin_volumes_Å3": {"Rh": 16.1, "Ir": 18.1, "Ga": 10.3}}, "structure": {"cell": {"a": 3.013, "c": 6.031}, "sites": [["Rh", "1a", 0, 0, 0], ["Ir", "1b", 0, 0, 0.5], ["Ga", "2h", 0.5, 0.5, 0.2462]], "relaxed_in": "r²SCAN", "starting_structure": "a calculated one from the Open Quantum Materials Database"}, "ground_state": {"method": "r²SCAN", "program": "our DFT code", "energy_above_hull_meV_per_atom": 1, "magnetic_order": "none"}, "run_times": {"this_property": ["Our DFT code, r²SCAN single point with Bader charges (4 atoms, 3,872 k-points): 19 s on 4 vCPUs (AMD EPYC)."]}}